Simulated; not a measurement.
{"molecule": "Sn(SiH3)4", "what": "The cross section and rate for the ionisation of tetrakis(silyl)tin by electrons, with its polarisability, in the gas", "formula": "H12Si4Sn", "ligands": {"SiH3": "silyl"}, "about": "Each species is calculated as one molecule in vacuum, in its lowest form found. Molecules are chosen to fill series, and some have never been made.", "series": ["The ions of M(SiH3)4, in the gas", "The ions of SnX4, in the gas", "The ions of SnH₄₋ₙ(SiH3)ₙ, in the gas", "The ions of SnMe₄₋ₙ(SiH3)ₙ, in the gas", "The ions of Sn(SiH3)ₙ, in the gas"], "method": {"structure": "The lowest form found of the neutral, a singlet, from starts that the learned potential OrbMol-v2 proposed. It was relaxed in ωB97X-D3(BJ), in PySCF.", "cross_section": "The binary-encounter-Bethe (BEB) model of Kim and Rudd (Phys. Rev. A 50, 3954), a formula with no fitted constant, on the binding and kinetic energies of Hartree–Fock orbitals from PySCF 2.15.1. Those are in def2-TZVP. The level with the largest share (94%) of the orbital that ωB97X-D3(BJ)'s ion lacks is moved to ωB97M-V's vertical ionisation energy, as is any that lies above that, and the others keep Hartree–Fock's energies, which are often too deep. The rates depend strongly on those levels, so they're rougher than the peak. It's the total over all the ions that a collision gives, but leaves out excitation followed by autoionisation. Orbitals of like energies are listed together. Atoms beyond Ne have that basis uncontracted, and SBKJC core potentials, after Huo and Kim (Chem. Phys. Lett. 319, 576). Ionisation from those cores is left out.", "on_G₀W₀'s_levels": "The same sum, on ωB97X-D3(BJ)'s orbitals in that basis, with their binding energies from PySCF's G₀W₀ (density-fitted, by analytic continuation), and with no level moved. Each estimates a band of the photoelectron spectrum, without spin–orbit coupling, though beyond about 20 eV a real band often breaks up into satellites. Levels that DFT puts deeper than 40 eV only keep DFT's energies, and are marked so. A level's make-up is Löwdin's, in the free atoms' orbitals.", "dipole_and_polarisability": "ωB97M-V without its VV10 term, in PySCF, with all electrons in x2c-TZVPPall and diffuse functions. The polarisability is the electronic part alone, from the dipole in small static fields."}, "checks_against_measurements": ["On 13 measured peak cross sections of main-group molecules (etchants, CO2 and halides of Si, Ga, Ge and Sn), BEB on Hartree–Fock's levels is off by a mean of 1.54 Å² (20.6%), and it misses the limits that were set beforehand (20% in values, 50% in their differences, and 85% of those with the right sign). Its mean signed error is -9.8%, and its largest is 3.71 Å². Its differences between related molecules are 38% off, and 10 of the 11 that are clearly not zero have the right sign. On those 13, BEB on G₀W₀'s levels is off by 22.7%, and misses the limits too. On 7 more (alcohols, oxides of nitrogen and C2H2), which are too few to judge, the two are off by 12.5% and 20.6%, or 16.1% and 19.5% with a rough value for SiMe4.", "The rates, and the cross sections away from the peak, aren't checked.", "On 240 measured photoelectron bands up to 20 eV, of 50 small closed-shell molecules with no metal (matched in order), G₀W₀ is off by a mean of 0.24 eV (1.6%) and at most 1.0 eV, which passes the limit of 3% that was set beforehand. On 58 measured first bands of closed shells, many with heavy atoms, G₀W₀ is off by a mean of 0.15 eV (1.3%) and at most 0.5 eV, which passes the limit of 3% that was set beforehand. Radicals' aren't checked.", "On 16 measured polarisabilities (of hydrides, halides, three metallocenes and OsO4), ωB97M-V is off by a mean of 0.31 Å³ (3.6%), which passes the limit of 6% that was set beforehand, as do its trends. It had no case like this one, so this counts as unchecked."], "vertical_ionisation_energy_eV": {"ωB97M-V": 9.23, "PBE0-D3(BJ)": 9.06, "r²SCAN-D4": 8.95, "B2GP-PLYP-D3(BJ)": 9.18, "CCSD(T)": 9.32}, "Hartree–Fock_orbitals_[binding_eV,kinetic_eV,electrons]": [[9.9, 12.5, 6, "moved to the ionisation energy"], [13.2, 14.6, 10], [13.5, 13.6, 6], [15.8, 10.4, 2], [19.5, 8.7, 6], [20.9, 6.3, 2]], "BEB_cross_section_Å²": {"10 eV": 0.594, "12 eV": 2.14, "15 eV": 5.29, "20 eV": 11.1, "30 eV": 18.4, "50 eV": 22.3, "70 eV": 22.0, "100 eV": 20.2, "200 eV": 14.6, "500 eV": 7.97, "1000 eV": 4.69}, "its_peak": {"eV": 56, "Å²": 22.4}, "BEB_rate_coefficient_for_Maxwellian_electrons_m³_per_s": {"kT = 2 eV": {"value": 1e-15, "with_the_methods'_highest_and_lowest_ionisation_energies": [9.9e-16, 1.2e-15]}, "kT = 3 eV": {"value": 7.3e-15, "with_the_methods'_highest_and_lowest_ionisation_energies": [7.1e-15, 8.2e-15]}, "kT = 5 eV": {"value": 4.2e-14, "with_the_methods'_highest_and_lowest_ionisation_energies": [4.1e-14, 4.4e-14]}, "kT = 10 eV": {"value": 1.9e-13, "with_the_methods'_highest_and_lowest_ionisation_energies": [1.9e-13, 2e-13]}}, "on_G₀W₀'s_levels": {"G₀W₀_levels_[binding_eV,kinetic_eV,electrons,make-up]": [[9.6, 12.7, 6, "47% Si 3p, 32% Sn 5p"], [12.6, 14.6, 10, "58% H 1s, 39% Si 3p"], [12.8, 13.4, 6, "53% H 1s, 40% Si 3p"], [14.6, 10.6, 2, "35% Si 3p, 29% Sn 5s"], [17.8, 8.6, 6, "50% Si 3s, 40% H 1s"], [18.6, 6.1, 2, "44% Si 3s, 25% Sn 5s"]], "BEB_cross_section_Å²": {"10 eV": 0.257, "12 eV": 1.65, "15 eV": 5.52, "20 eV": 12.0, "30 eV": 19.8, "50 eV": 23.7, "70 eV": 23.3, "100 eV": 21.3, "200 eV": 15.3, "500 eV": 8.33, "1000 eV": 4.89}, "its_peak": {"eV": 55, "Å²": 23.8}, "BEB_rate_coefficient_for_Maxwellian_electrons_m³_per_s": {"kT = 2 eV": 9.3e-16, "kT = 3 eV": 7.1e-15, "kT = 5 eV": 4.3e-14, "kT = 10 eV": 2e-13}, "agreement": "Its first level, at 9.62 eV, is 3% above ωB97M-V's vertical ionisation energy without its spin–orbit shift. Its peak is 6% above that on Hartree–Fock's levels, and its rate at kT = 3 eV is 3% below theirs."}, "in_ωB97M-V": {"dipole_moment_D": 0.0, "mean_polarisability_Å³": 25.6}, "atoms_in_ωB97X-D3(BJ)_Å": "Sn 0.000 0.000 0.000; Si -0.565 -2.409 0.525; H 0.127 -3.323 -0.423; H -2.031 -2.634 0.414; H -0.138 -2.752 1.908; Si -1.201 1.520 1.626; H -0.885 2.944 1.335; H -0.785 1.219 3.021; H -2.673 1.332 1.521; Si 2.497 0.344 0.204; H 3.222 -0.542 -0.745; H 2.953 0.029 1.585; H 2.854 1.755 -0.100; Si -0.735 0.542 -2.358; H -0.038 -0.338 -3.334; H -0.419 1.957 -2.689; H -2.201 0.339 -2.504", "run_times": ["ωB97X-D3(BJ) relaxations of a neutral species, with its vibrations, and its single points in four functionals and with spin–orbit coupling, and its ions at that structure, its Hartree–Fock orbitals and its dipole in small fields, in PySCF (17 atoms): 1,022 s on 8 vCPUs (AMD EPYC).", "ωB97X-D3(BJ) single points of a neutral and its cation, with the neutral's Hartree–Fock orbitals and G0W0 levels, in PySCF (17 atoms): 146 s on 8 vCPUs (AMD EPYC)."]}